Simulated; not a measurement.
{"formula": "NaGe6As6", "space_group": "C2/m", "property": "optical response and colour of a metal", "method": {"name": "r²SCAN", "program": "dft", "known_error": "In our tests on 21 metals, its reflectance near 633 nm missed the measured one by 4 percentage points in the median, but by 19 to 28 in copper, TiN and AuAl₂, and in an earlier test by 38 in VN."}, "notes": ["The spectrum is that of independent particles, without local fields or spin–orbit coupling. The free electrons' damping isn't calculated, but taken as 0.1 eV. The transitions between bands are smeared by 0.1 eV, and their lifetimes, which would smooth peaks and dips, are left out.", "A reflectance is a flat surface's at normal incidence, and the colour is that of its mirror reflection in daylight. They and ε are means over polarisations. The film is free-standing and has that mean ε, and the sunlight is AM1.5G. The sphere is far smaller than the wavelength, and a value for a range is a mean over photon energy.", "The lowest plasmon is taken as the first energy at which ε₁ rises through zero with an ε₂ under 2, or under 5 if that zero is sharp. The strongest peak of energy loss can lie far higher. Over 8 eV ε₁ often grazes zero, so the plasmon can be many eV wide, and another zero could have counted. Its energy hasn't been tested against measurement."], "structure": {"cell": {"a": 22.152, "b": 3.817, "c": 7.437, "beta": 93.8}, "sites": [["Na", "2a", 0, 0, 0], ["Ge", "4i", 0.0536, 0, 0.4694], ["Ge", "4i", 0.3194, 0, 0.3315], ["Ge", "4i", 0.3184, 0, 0.6694], ["As", "4i", 0.1173, 0, 0.7567], ["As", "4i", 0.2201, 0, 0.1587], ["As", "4i", 0.4287, 0, 0.7324]], "relaxed_in": "r²SCAN", "starting_structure": "a calculated one from the Materials Project"}, "values": {"unscreened_plasma_energy_of_free_electrons_eV": 2.5, "least_unscreened_plasma_energy_over_polarisations_eV": 1.74, "polarisation_of_plasmon_and_onset": "in the direction in which the crystal conducts best", "lowest_plasmon_eV": 16.33, "interband_onset_eV": null, "reflectance_percent": {"450 nm": 39, "550 nm": 35, "633 nm": 33, "650 nm": 32}, "permittivity_at_633_nm": {"ε1": 12, "ε2": 5.0}, "interband_ε2": {"0.5 eV": 16, "0.75 eV": 9.2, "1 eV": 4.6, "1.25 eV": 3.1, "1.5 eV": 3.2, "2 eV": 5.1, "3 eV": 14, "5 eV": 13}, "colour_CIELAB": {"L*": 66, "a*": 0, "b*": -5, "C*": 5}, "sunlight_absorbed_by_an_opaque_piece_percent": 65, "daylight_through_a_10_nm_film_percent": 45, "width_of_hyperbolic_range_eV": 0.0, "absorption_of_a_small_sphere_in_water_um2_per_um3": {"400 to 700 nm": 5.8, "700 to 1350 nm": 5.5}, "mean_interband_ε2_from_800_to_2500_nm": 6.4}, "ground_state": {"method": "r²SCAN", "program": "dft", "energy_above_hull_meV_per_atom": 40, "magnetic_order": "none"}, "notes_on_the_results": {"notes": ["The free electrons' plasma energy is 2.50 eV (3.3 along b, 2.2 at 39° from a and 1.7 at 43° from c). The plasmon is given for light polarised in the direction in which the crystal conducts best. That polarisation's ε₁ first rises through zero at 1.05 eV, but with an ε₂ of 3.1 that is too damped to count as a plasmon. With such a loss a zero counts only if its width is under a fifth of its energy, and this one's width is 0.22 eV, which depends on the assumed damping. The lowest zero that is sharp, or has little loss, is the plasmon at 16.33 eV.", "Up to 8 eV, the mean ε₂ of the transitions between bands has a local peak of 18 at 4.2 eV. For light polarised in the direction in which the crystal conducts best, the ε₂ of the transitions between bands is already over 1 at 0.3 eV, the lowest energy that is looked at, so no onset is given. A clear window, in which it stays under 1 just above the plasmon, is looked for only where the plasmon lies under 5 eV.", "At 633 nm, depending on the polarisation, the reflectance runs from 32 to 34%, a contrast of 2 points.", "Between 0.5 and 5 eV, a small sphere of it in water absorbs with its most prominent peak at 0.96 eV, where its cross-section for each volume is 14 μm² per μm³ and ε is −2.8 + 3.9i for the polarisation that absorbs most. By 5 eV that cross-section has risen further, to 39. The sphere's plasmon needs ε₁ near −3.5 and a small ε₂.", "From 4.25 eV to 5.07 eV, ε₁ is negative for one polarisation and positive for another, and that is the widest of several such stretches. But to count as hyperbolic it has to be larger in size than ε₂ in both, and no such range is 0.05 eV wide. Within that stretch it comes nearest at 4.49 eV, where ε is −5.0 + 19i along b and 3.7 + 14i at 34° from c.", "The remaining notes are on the crystal's structure and ground state.", "The ground state's Fermi level lies about 0.5 eV above a gap of about 1.0 eV, with 1 electron between them for every 13 atoms."]}, "run_times": {"this_property": ["r²SCAN single point with independent-particle optics (13 atoms, 225 k-points, 88 empty bands): 38 min on 16 vCPUs (AMD EPYC)."]}}